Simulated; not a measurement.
{"formula": "CsGaNpBr6", "space_group": "P312", "property": "magnetic ground state among collinear orders", "method": {"name": "r²SCAN+U (U = 1 eV on Np)", "program": "dft", "known_error": "Our tests don't give its error for the magnetic order of a compound of Np or Pu, and it can choose the wrong order, or give one to a crystal that really has none."}, "notes": ["The moments are spins alone, and a site's is that within a sphere whose radius is about 0.4 of its atom's shortest bond.", "The values with spin–orbit coupling rest on a further run, with no atom moved and the spins started along c. All the others leave it out. A small change in an actinide's spin doesn't show that the coupling matters little.", "The moments on neptunium are the spins alone, without the orbital moment, which opposes the spin and is usually as large or larger. The real moments on neptunium, and their order, may be quite different, or they may vanish."], "caution": "Some of these results are doubtful; see the notes after them.", "structure": {"cell": {"a": 7.759, "c": 7.652}, "sites": [["Cs", "1a", 0, 0, 0], ["Ga", "1d", "1/3", "2/3", 0.5], ["Np", "1f", "2/3", "1/3", 0.5], ["Br", "6l", 0.3855, 0.0289, 0.7083]], "relaxed_in": "r²SCAN+U (U = 1 eV on Np)", "starting_structure": "a calculated one from the Alexandria database"}, "values": {"magnetic_order": "ferromagnetic", "kind_of_order_is_decided_in_this_method": false, "net_moment_μB_per_formula_unit": 3.0, "magnetisation_T": 0.088, "site_moments_μB": {"Np": 3.01, "Br": -0.03}, "with_spin_orbit": {"sizes_of_spin_moments_μB": {"Np": 2.86}, "net_spin_moment_μB_per_formula_unit": 2.88}, "without_it_on_the_same_k_points": {"sizes_of_spin_moments_μB": {"Np": 3.01}, "net_spin_moment_μB_per_formula_unit": 3.0}, "list_of_orders": [{"order": "spins opposed in all of the Np–Np pairs at 7.65 Å and 2/3 at 7.76 Å", "energy_meV_per_magnetic_atom": -0.1}, {"order": "spins opposed in none of the Np–Np pairs at 7.65 Å and 2/3 at 7.76 Å", "energy_meV_per_magnetic_atom": 0.0}, {"order": "spins opposed in all of the Np–Np pairs at 7.65 Å and none at 7.76 Å", "energy_meV_per_magnetic_atom": 0.0}, {"order": "parallel spins", "energy_meV_per_magnetic_atom": 0}]}, "ground_state": {"method": "r²SCAN+U", "program": "dft", "energy_above_hull_meV_per_atom": 170}, "notes_on_the_results": {"notes": ["By their coarse meshes of k-points, the list's energies can be several meV off.", "The magnetic order is undecided, since the lowest states are too close to rank with confidence. One of them has opposed spins and no net moment, and the values are for another. The spins lie 7.7 Å or more apart and hardly couple, so they would be paramagnetic at all but the lowest temperatures.", "This is the lowest state found from four collinear starts. The list's distances and energies, per Np, are from rougher runs with fewer k-points, on the structure relaxed from parallel spins. With the full k-points, and relaxed only where that promised a gain, the best other state lies within 0.1 meV per Np of it. The gap depends on the order: in r²SCAN+U and on the same k-points, another state, with opposed spins and no net moment, has a gap that is 0.07 eV wider.", "The electrons with a U may settle in several states, and this is the lowest that a search found in this cell."]}}